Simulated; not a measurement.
{"film": "amorphous In–Ga–Zn oxide (In:Ga:Zn = 2:1:3)", "defect": "one added H", "method": "Plane-wave PAW DFT in VASP 6.6.1, with the potentials In_d, Ga_d_GW, Zn, O and H, at 450 eV, in a periodic amorphous cell of about 72 metal atoms, made self-consistent at the one k-point (¼, ¼, ¼). Each run begins with a rough one in PBEsol, which in a charged cell gives a BRMIX warning, as it starts from neutral atoms. Every run is a single point at a structure that r²SCAN relaxed in our DFT code, in a cell that a learned potential had quenched. A defect's structure is a minimum from a search about one site. It needn't be the lowest there, nor its charge the stable one. The cell has one defect for about 100 O, and a uniform background cancels any charge. Its O are matched to the perfect film's by the least movement, which also names any vacant site, and a distance from the defect is from the nearest of that site and its H. r²SCAN and LAK are meta-GGAs, and HSE06 is a screened hybrid. A shift is a core electron's binding energy, as XPS sees it, less its element's mean in the perfect cell. An initial-state shift has no hole, and is that of the depth of r²SCAN's 1s level, for the metals too. A shift with the hole comes from the cost in total energy of taking an electron from one atom's O 1s, In 3d, Ga 2p or Zn 2p shell and out of the cell, while the valence electrons relax, without spin, and the atoms and the other core electrons are held. That cost less the 1s level's depth is set against its mean over eight O, or two atoms of that metal, drawn at random from the perfect cell, and the difference is added to the initial-state shift. A defect's cell is aligned with the perfect one on the levels of the half of the atoms that lie furthest from the defect. The atoms described are any hydroxyl's O, the nearest metal to any H on metal and, where electrons are trapped, the nearby metal or pair of metals whose spheres gain most s electrons in r²SCAN. Beside an H, those must also match the metals that hold the electrons in our DFT code. If that leaves no O or no metal, the most changed one is added, which is that within 4 Å whose 1s level the defect moves most, up or down. In, Ga and Zn count as bonded to O within 2.65, 2.35 and 2.5 Å, and to H within 2.45, 2.2 and 2.25, and H to O within 1.3.", "film's_making": "The film is modelled by 7 cubic, periodic and stoichiometric cells of 162 atoms, with no surface and no hydrogen of their own. A learned potential cooled each from a melt, at 10 K/ps from 1,900 to 700 K, at no pressure. 3 more of this film's cells were dropped for beginning to crystallise. r²SCAN relaxed the cells to zero pressure, though a cube keeps a shear stress of about 1 GPa, and aged them: it put a vacancy (neutral, and +2) or a proton at each O, or a hydride beside each metal atom, relaxed, undid that and relaxed again, and kept any form that was over 0.04 eV lower with no O–O or metal–metal bond. A wider search can still find lower ones. A sputtered or ALD film isn't made so, and its structure may differ.", "known_errors": "An initial-state shift can have the wrong sign beside a defect: in our first 450 or so defects, r²SCAN's hole added 0.4 to 1.0 eV at a hydroxyl, and took 0.3 to 1.0 eV from a metal with trapped electrons, 0.2 ± 0.1 from a hydride's metal and 0.1 ± 0.2 from an O beside a vacancy. Beside a charged defect that was alone, with no free carriers, the shifts would be roughly 0.2 eV higher for each positive charge and lower for each negative one, which can be 100% of them, and that isn't added. The few drawn atoms leave the zero of the shifts with a hole unsure by about 0.04 eV, or 8% of a shift of 0.5 eV. In five defects' cells, a cutoff of 600 eV or four k-points moved r²SCAN's shifts by at most 0.01 eV, or 2% of their mean size. Between gases, such shifts were within about 5% of those of PySCF with all electrons, though each metal had only two or three gases. No larger cell was tried, and no second code has repeated a film.", "lab_check": "Against hydroxyls' measured O 1s shifts in eight crystalline hydroxides and oxyhydroxides, r²SCAN's were 14% (0.16 eV) off on average, mostly too small, which passes our bar of 25%. LAK's and HSE06's were 12% off. In amorphous InGaZnO₄, ZnGa₂O₄ and ZnAl₂O₄, seven separations of O 1s from a metal's line, less the same in that metal's own oxide, were 92% (0.23 eV) off in r²SCAN, which misses that bar, though the sources themselves scatter by 0.1 to 0.3 eV. The shifts of metal–metal bonds in GaSe and InSe had the right sign and were 33% too small, but are too few for a test. No shift at a vacancy or a hydride was checked.", "series": "XPS shifts: added H atoms in amorphous In–Ga–Zn oxide (In:Ga:Zn = 2:1:3)", "cell": {"name": "cell 3, site 121", "atoms_with_no_defect": "In24 Ga12 Zn36 O90", "side_Å": 12.69, "film's_density_g/cm³": 6.06}, "charge": "−1", "hydrogen_is": "a hydroxyl", "atoms_within_4_Å_of_the_defect_or_described_below,_by_their_numbers_in_this_cell,_xyz_in_Å": "H 162: 0.00 0.00 0.00; O 81: 0.14 0.91 0.28; O 143: 1.54 -1.59 0.79; In 19: 1.94 0.53 1.49; In 22: -0.90 1.91 -1.37; O 126: -1.36 -0.67 -2.10; Zn 66: -0.06 -2.50 1.37; In 0: -1.62 1.25 2.00; O 116: -2.46 1.51 -0.01; Zn 40: -1.90 -2.11 -0.96; Zn 58: 0.37 -0.49 -2.94; O 121: 0.79 1.40 -2.62; O 94: 0.30 0.69 2.98; O 123: 2.17 -1.07 -2.19; Ga 32: 2.36 -2.18 -0.73; O 89: 3.24 0.76 -0.14; O 149: -0.83 -3.54 -0.10; O 128: -3.44 -1.40 0.19; O 132: -1.73 -2.28 2.38; Ga 30: -3.02 -1.02 2.06; In 5: 2.98 0.95 -2.26", "about_this_form": ["Its H is bonded as at charge +1, and metals nearby trap the two further electrons. Except in Ga-rich films with no In, such forms nearly always lie over their site's form at +1 in HSE06, even with the Fermi level at the conduction edge.", "The film doesn't go back once this defect is undone, so its changes include a lasting rearrangement."], "atoms": [{"line": "O 1s of atom 81", "is": "a hydroxyl's O", "neighbours_(and_how_many_O_each_metal_has)": "In at 2.20 Å (6 O), In at 2.20 Å (5 O), In at 2.48 Å (4 O); H at 0.967 Å", "from_the_defect_Å": 0.97, "in_the_perfect_film": "In at 2.04 Å (4 O), In at 2.13 Å (5 O), In at 2.18 Å (6 O)", "moved_from_there_Å": 0.52, "initial-state_shift_in_r²SCAN_eV": 0.74, "of_which_the_change_from_the_perfect_film_eV": 0.93, "shift_with_the_hole_eV": {"r²SCAN": 1.42, "LAK": 1.58, "HSE06": 1.43}}, {"line": "In 3d of atom 0", "is": "a metal with a share of the trapped electrons", "neighbours": "O at 2.20, 2.22, 2.23 and 2.48 Å; nearest metal Ga at 2.67 Å", "from_the_defect_Å": 2.86, "in_the_perfect_film": "O at 2.05, 2.10, 2.11, 2.13 and 2.49 Å; nearest metal In at 3.30 Å", "moved_from_there_Å": 0.39, "s_electrons_gained_in_r²SCAN": 0.1, "initial-state_shift_in_r²SCAN_eV": 0.49, "of_which_the_change_from_the_perfect_film_eV": 0.26, "shift_with_the_hole_eV": {"r²SCAN": -0.04, "LAK": -0.04, "HSE06": -0.06}}, {"line": "Ga 2p of atom 30", "is": "a metal with a share of the trapped electrons", "neighbours": "O at 1.84, 1.92 and 1.95 Å; nearest metal In at 2.67 Å", "from_the_defect_Å": 3.8, "in_the_perfect_film": "O at 1.79, 1.83, 1.87 and 1.88 Å; nearest metal Zn at 2.87 Å", "moved_from_there_Å": 0.39, "s_electrons_gained_in_r²SCAN": 0.1, "initial-state_shift_in_r²SCAN_eV": 0.2, "of_which_the_change_from_the_perfect_film_eV": 0.16, "shift_with_the_hole_eV": {"r²SCAN": -0.39, "LAK": -0.46, "HSE06": -0.42}}], "other_atoms_within_4_Å": {"columns": "the atom (and its neighbours), its distance from the defect in Å, its initial-state shift in r²SCAN, and the change in that from the perfect film, in eV", "rows": ["O 143 (In2GaZn) 2.35 0.32 0.08", "In 19 (6 O) 2.50 -0.12 -0.05", "In 22 (5 O, was 4 O) 2.52 -0.12 -0.39", "O 126 (GaZn2) 2.59 0.41 0.03", "Zn 66 (4 O) 2.85 0.31 0.16", "O 116 (In3, was In2Ga) 2.89 -0.78 -0.87", "Zn 40 (4 O) 3.00 0.31 0.09", "Zn 58 (4 O) 3.00 -0.09 -0.01", "O 121 (In2Zn2) 3.07 -0.04 -0.17", "O 94 (In3Zn) 3.07 -0.24 -0.19", "O 123 (In2GaZn) 3.27 0.04 0.05", "Ga 32 (4 O) 3.30 0.04 0.03", "O 89 (In2Zn) 3.33 -0.57 -0.03", "O 149 (Zn4) 3.64 0.36 -0.01", "O 128 (In2GaZn) 3.72 0.30 -0.09", "O 132 (InGaZn) 3.72 -0.20 -0.21", "In 5 (6 O) 3.86 0.15 0.18"]}, "initial-state_shifts_in_r²SCAN_of_the_cell's_89_O_other_than_a_hydroxyl's": {"mean_change_from_the_perfect_film_of_the_10_within_4_Å_eV": -0.14, "greatest_eV": {"here": 0.67, "at_the_same_sites_in_the_perfect_film": 0.71}, "number_over_+0.8_eV": {"here": 0, "at_the_same_sites_in_the_perfect_film": 0}}, "rough_addition_to_the_shifts_beside_the_defect_if_it_were_alone,_with_no_background_or_free_carriers,_as_a_point_charge_in_the_film's_calculated_static_permittivity_eV": -0.19, "mean_seconds_for_one_hole_on_16_vCPUs,_with_the_last_two_starting_from_r²SCAN's_orbitals": {"the start in PBEsol": 255, "r²SCAN": 414, "LAK": 499, "HSE06": 2655}, "run_times": ["r²SCAN ground state, with core levels and field gradients, in VASP, 2 runs (162 to 163 atoms): 582 to 637 s each on 16 vCPUs (Intel Xeon).", "single points with a core hole in r²SCAN, then LAK, then HSE06, in VASP, 3 runs (163 atoms): 3,704 to 4,030 s each on 16 vCPUs (AMD EPYC).", "LAK ground state, with core levels and field gradients, in VASP (163 atoms): 678 s on 16 vCPUs (AMD EPYC).", "HSE06 ground state, with core levels and field gradients, in VASP (163 atoms): 2,777 s on 16 vCPUs (Intel Xeon)."]}